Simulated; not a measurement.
{"formula": "TlBiS2", "space_group": "R-3m", "property": "point defect", "of": {"defect": "S on Bi's site"}, "method": {"name": "r²SCAN+rVV10 supercell at one k-point, searched from several starting structures in PBEsol, corrected for its size, and set against HSE06's band edges", "program": "VASP 6.6.1, with our DFT code for the band edges and the permittivity, and pydefect 0.10.1 for the correction"}, "notes": ["Charges from +1 to −1 were calculated, in a supercell of 48 atoms whose images lie 11.3 Å apart. There, at one mean-value k-point, away from Γ, VASP relaxed twelve defect structures with PBEsol, and then, with r²SCAN+rVV10, the best at each charge that the defect held. A relaxation stops, often at its first step in the second functional, once it is predicted to gain under 4 meV more in the first or 8 meV in the second, and that gain is counted. One that runs out of steps may have up to 50 meV left. The size correction (after Kumagai and Oba) uses a static permittivity of 63 to 101 by axis.", "The remaining notes are on the crystal's structure and ground state.", "The ground state's two gaps alone don't show whether spin–orbit coupling has inverted the bands.", "Without spin–orbit coupling, the gap in r²SCAN+rVV10 of a compound of Pb, Bi or Po can be far wider than the real one, as it is in PbTe and Bi₂Te₃.", "With spin–orbit coupling a gap in r²SCAN+rVV10 is usually too narrow, unless the bands are inverted, so it needn't be nearer the real one than the gap without."], "caution": "Some of these results are doubtful; see the notes after them.", "values": {"host_band_gap_eV": 0.83, "stable_charges": [1, 0, -1], "transition_levels": [{"charges": "+1/0", "above_valence_band_eV": 0.15, "below_conduction_band_eV": 0.68}, {"charges": "0/-1", "above_valence_band_eV": 0.21, "below_conduction_band_eV": 0.63}], "formation_energy_with_fermi_level_at_valence_band_top_eV": {"+1": 1.21, "0": 1.36, "-1": 1.57}, "formation_energy_with_fermi_level_in_mid_gap_eV": 1.15, "growth_for_these_energies": {"favours_the_defect": "most", "chemical_potentials_from_elements_at_0_K_eV": {"S": 0.0, "Bi": -1.31}, "in_equilibrium_with": ["elemental S", "solid Tl₂S₅ from the Materials Project"]}, "opposite_growth": {"chemical_potentials_from_elements_at_0_K_eV": {"S": -0.88, "Bi": 0.0}, "in_equilibrium_with": ["elemental Bi", "solid Tl₄Bi₂S₅ from the Materials Project"], "adds_to_formation_energy_eV": 2.19}, "unpaired_electrons": {"+1": 0, "0": 1, "-1": 0}, "capture_of_a_carrier": {"charge_before": 0, "captures": "electron", "zero_phonon_line_eV": 0.63, "relaxation_energy_eV": 0.27, "mean_phonon_energy_meV": 23, "huang_rhys_factor": 11.8, "classical_barrier_to_nonradiative_capture_eV": 0.12, "emission_peak_if_radiative_eV": 0.36, "emission_width_at_300_K_eV": 0.28}}, "structure": {"cell": {"a": 4.095, "c": 22.098}, "sites": [["Tl", "3a", 0, 0, 0], ["Bi", "3b", 0, 0, 0.5], ["S", "6c", 0, 0, 0.2376]], "relaxed_in": "r²SCAN+rVV10", "starting_structure": "a measured one from the Crystallography Open Database"}, "ground_state": {"method": "r²SCAN+rVV10", "program": "our DFT code", "energy_above_hull_meV_per_atom": 0, "magnetic_order": "none"}, "notes_on_the_results": {"notes": ["Aligned by the mean electrostatic potential, HSE06's valence-band top lies 0.15 eV below r²SCAN+rVV10's, and its conduction-band bottom 0.07 eV above r²SCAN+rVV10's, whose gap is 0.61 eV with the supercell's settings. These values leave out spin–orbit coupling, which narrows the ground state's gap by 0.52 eV. Unless it is said below, a deep level stays put while those edges move, so its depth changes by that edge's shift.", "At a charge of +1, it has 3 S at 2.11 Å, where Bi had 6 S at 2.84 Å (of which 3 S are now 3.39 Å away), and lies 0.7 Å off the site. At a charge of 0, with one unpaired electron and 34% of the atoms' spin on one S, it has 2 S at 2.05 Å, where Bi had 6 S at 2.84 Å (of which 4 S are now 3.15 to 3.39 Å away), and lies 0.7 Å off the site. At a charge of −1, it has 2 S at 2.09 Å, where Bi had 6 S at 2.84 Å (of which 4 S are now 3.26 to 3.36 Å away), and lies 0.6 Å off the site.", "At a charge of 0 the defect can capture an electron from the conduction-band bottom, which frees 0.63 eV. The atoms then move, by 4.1 amu^½ Å in mass-weighted distance, and give 0.27 eV to phonons, so the emission peaks at 0.36 eV. Of that relaxation, 0.11 eV is the correction for the cell's size, mostly for the ions' polarisation beyond it. The motion and its forces are only those within the cell. By the forces that set off that motion, the phonons' mean energy is 23 meV, and so the Huang–Rhys factor is 12. That makes the band 0.18 eV wide at half its height in the cold, and 0.28 eV at 300 K. The two states' parabolas cross 0.12 eV up, which is the classical barrier to capture without light. Any error in HSE06's gap passes into these energies. Stiff modes rule the phonons' mean energy, so the Huang–Rhys factor is a lower bound. In our tests in GaN, this method's emission peaks were 0.15 to 0.9 eV too low.", "The charge 0 is stable by only 0.03 eV, which is within this method's error, so it may not be stable at all. Only the nearest neighbours are listed, so longer bonds may be left out."], "on_the_method": {"known_error": "This sort of defect wasn't checked systematically, but donors' levels deeper than 0.1 eV were 0.4 eV from measured ones on average, and anion vacancies' 0.6 eV; formation energies were 0.5 eV off for Schottky and Frenkel pairs, nearly all in halides, and a like calculation of neutral oxygen vacancies was 0.8 eV off."}}, "run_times": {"this_property": ["Our DFT code, r²SCAN single point, 2 runs (4 atoms): 3 s (100 k-points) and 3 s (392 k-points) on 4 vCPUs (AMD EPYC).", "Our DFT code, r²SCAN single point with band energies, 2 runs (4 atoms, 256 k-points): 3 s (bands at 14 k-points) and 5 s (bands at 150 k-points) on 4 vCPUs (AMD EPYC).", "Our DFT code, HSE06 single point with band energies (4 atoms, 196 k-points, bands at 1 k-point): 44 s on 16 vCPUs (Intel Xeon).", "Our DFT code, r²SCAN single point with band energies (4 atoms, 196 k-points, bands at 4 k-points): 7 s on 4 vCPUs (Intel Xeon).", "Our DFT code, r²SCAN DFPT Γ-point phonons, permittivity and Born charges with their ground state (4 atoms, 392 k-points, further k-points of its own for the field's response): 30 s on 16 vCPUs (Intel Xeon).", "Our DFT code, r²SCAN DFPT Γ-point phonons with their ground state (4 atoms, 1,728 k-points): 38 s on 16 vCPUs (Intel Xeon).", "pydefect, finite-size charge corrections, 15 runs: 2 to 3 s each on 4 vCPUs, summing to 42 s.", "Its runs, timed or not, include those on the perfect crystal, and any on an element, but not those behind its hull of competing phases."]}}